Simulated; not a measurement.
{"property": "core-level binding energies and their shifts (XPS)", "surface": "hydroxylated bixbyite Y₂O₃(111), with 3.1 bridging OH per nm²", "species": "Hhfac (hexafluoroacetylacetone (enol)), after a reaction on the surface. It is split into C5HF6O2 (bonded to the surface's Y) and H (bonded to the surface's O). Within the adsorbate 1 O–H bond opened.", "structure_from": "r²SCAN+rVV10 in our DFT code relaxed it, after a search with a learned potential. That search was for the whole adsorbate and met this product on the way, so other products may lie lower, and the barrier to it wasn't calculated. In that functional it lies at -3.04 eV from the clean slab and the free adsorbate.", "series": ["Core levels of the products of the adsorption of Hhfac on hydroxylated crystalline oxides, changing the oxide", "Core levels of the products of the adsorption of Hhfac on bixbyite Y₂O₃(111), changing how the surface is ended"], "slab": "The slab was cut from the bulk crystal, with 3 trilayers, of which the lowest is held. Water was split on it, at places that were sought with the learned potential PET-MAD and ranked in r²SCAN+rVV10. Its back has the same ending, which is held too. Here its cell has 14 H, 80 O, 48 Y, 5 C and 6 F in all, on 1.94 nm², which makes 0.52 of the added species per nm².", "definition": "A binding energy is the energy that takes one electron out of that atom's core shell, with the other electrons relaxed and the nuclei held, as in the main line of an X-ray photoelectron spectrum (XPS). It counts from the clean face's vacuum level, with the substrate's own lines held where they are on the clean face, as spectra are aligned in practice. A measured spectrum counts from the sample's Fermi level, and so lies several eV lower, so it's the distances between the lines here, the substrate's included, that compare with one. A shift is this line less the other, so that a positive one is a higher binding energy. Its initial-state part is the change in the depth of the shell's Kohn–Sham level without a hole, and its final-state part is the rest, which is negative where the hole is better screened. Satellites, multiplets and vibrations are left out.", "method": "Plane-wave PAW DFT in VASP 6.6.1, in r²SCAN, HSE06 and PBEsol, all on that one structure, with a cutoff of 450 eV, real-space projectors, Gaussian smearing of 0.05 eV, the Γ point, and the Coulomb kernel cut off across the vacuum. The PAW files are H, O, Y_sv, C and F. Each energy is the difference of two self-consistent total energies, with and without the hole (ΔSCF). The hole is spherical and has no spin, and the rest of the core is frozen. The runs have no spin. The electron leaves the slab. Our own classical correction turns the thin slab, with a hole in every cell, into a thick solid with one hole. It treats the hole as a charge in a layered dielectric (after Komsa and Pasquarello, Phys. Rev. Lett. 110, 095505, 2013), whose permittivity is the slab's own answer to a field in r²SCAN. With a hole the bands' fillings are held, with few or no empty bands, so VASP's warnings of too few bands and of their order are expected. The energy is minimised until a step gains under 3 meV, or for at most 16 steps (twice, if those still gain over 30), in PBEsol from the ground state's orbitals, and then in each other functional from the last one's. That aims at the state which grows out of the ground state, though where the hole pulls an empty level down, electrons can drift into it. Charges are Bader's, from critic2, and count the hole's own. They're only a rough guide to a shift, since a hole makes its atom's basin swell, and the border between two atoms of one element moves easily. So a species' gain of Bader electrons overstates what the hole draws from the slab, most of all where its atom is bonded to the surface. A bond here is a distance within about 0.4 Å of the sum of two covalent radii.", "scale": "The calculation gives only differences, so each functional is made to match one measured line of each element, which no shift depends on: O 1s at 539.9 eV in H2O gas (as given by Ozaki et al., 2016); F 1s at 694.31 eV in HF gas (as given by Beach, 1985); C 1s at 290.84 eV in CH4 gas (as given by Wang and Chong, 2025); Y 3d5/2 at 155.8 eV from the Fermi level in yttrium (as given by the X-Ray Data Booklet), with HSE06 made to match r²SCAN on YCp3 gas instead. ", "known_errors": "Our lab check was on OH, water and small molecules on oxides, half of them on TiO₂. r²SCAN missed 14 measured shifts between two lines of one element in one sample by 0.30 eV on average, or 11% of their mean size (HSE06 by 0.31 eV and PBEsol by 0.29 eV), and by 1.1 at most, and had the right sign in 14 of the 14 of 0.2 eV or more. It missed 4 distances between lines of unlike elements by 0.34 eV on average, or 0.16% (HSE06 by 0.26 eV and PBEsol by 0.53 eV), and by 0.5 at most. That met our own marks. It had no case like this one, with such a species on this sort of substrate, so these values' errors may be larger. A transition metal's own line in a compound is less sure: r²SCAN missed 6 measured shifts of Ti, Cr, Fe and Co between gases by 0.45 eV on average, or 18% (HSE06 by 0.30 eV). The scale of Y is set in a metallic crystal, and carries over to other materials less well. On such scales r²SCAN's binding energies of gases were off from measurements by -0.1 to +0.1 eV for Sn, -1.2 to -0.3 eV for Ti, -1.1 to -0.3 eV for Cr, +0.3 to +0.4 eV for Fe and +0.2 to +0.9 eV for Co (at most 0.3%), and no other element was tested. A distance between such a line and another element's has that error too, and shifts between like compounds should be surer. On the molecules by which we chose the PAW files, r²SCAN's shifts differed on average from those of all-electron PySCF, whose whole core relaxes, by 0.03 eV for O (2%; 8 molecules; 0.05 eV in the final-state part alone), 0.03 eV for F (3%; 8 molecules; 0.01 eV in the final-state part alone), 0.05 eV for C (1%; 10 molecules; 0.03 eV in the final-state part alone) and 0.01 eV for Y (1%; 3 molecules; 0.03 eV in the final-state part alone). In tests on a few insulators and semiconductors, a line moved by 0.03 eV on average and 0.16 at most with the holes twice as far apart, at the same coverage (21 holes, in PBEsol); by 0.03 eV on average and 0.10 at most with a thicker slab (9 holes, in PBEsol); by 0.01 eV on average and 0.08 at most with a finer k-mesh (15 holes, in PBEsol); by 0.03 eV on average and 0.13 at most with a cutoff of 600 eV and exact projectors (9 holes, in r²SCAN). Between our thin slabs of one compound, the distance of the substrate's own lines from each other varies by up to about 0.4 eV (0.7 in SrTiO₃). No shift of a surface species from a free molecule was checked against measurements, and such a one also has the error of the face's vacuum level. The lines are for this coverage, and include the field of the species in the other cells. In three PBEsol tests outside metals, a quarter of the coverage moved a line by 0.14 to 0.37 eV, or 14 to 27% of the species' change to the vacuum level. A line also depends on its structure: bonds 0.02 Å shorter moved one molecule's Hf 4f by 0.22 eV.", "substrate": {"about": "Its own lines are of a hole on one atom near the clean slab's middle, which is only 4 Å under its outermost atoms, moved by their initial-state shifts to the mean of that element's atoms there.", "binding_energy_eV": {"Y 3d5/2": {"r²SCAN": 159.92, "HSE06": 160.01, "PBEsol": 159.85}, "O 1s": {"r²SCAN": 532.89, "HSE06": 532.81, "PBEsol": 533.15}}, "standard_deviation_of_those_atoms'_levels_in_r²SCAN_eV": {"Y": 0.16, "O": 0.09}, "electronic_permittivity_in_the_slab's_middle_in_r²SCAN": 3.9, "change_of_the_vacuum_level_from_the_clean_face's_in_r²SCAN_eV": 0.39}, "lines": [{"line": "O 1s", "atom": "O1", "which_is": "O in C5HF6O2, bonded to C, and to Y of the surface", "atoms_like_it_with_itself": 2, "bond_lengths_ang": {"C": [1.24], "surface Y": [2.39]}, "height_over_the_clean_face's_outermost_heavy_atom_ang": 0.6, "doubt": "Its energy was slow to settle, probably as electrons drifted into a level that the hole pulls down. So every functional's value may include some or all of that transfer, and a measured line may be split, or lie higher. ", "binding_energy_eV": {"r²SCAN": 536.23, "HSE06": 536.2, "PBEsol": 536.23}, "shifts": [{"from": "the substrate's own line", "eV": {"r²SCAN": 3.34, "HSE06": 3.39, "PBEsol": 3.08}, "initial-state_part_in_r²SCAN_eV": 2.53, "final-state_part_in_r²SCAN_eV": 0.81}, {"from": "free Hhfac's O bonded to C", "eV": {"r²SCAN": -2.67, "HSE06": -2.71, "PBEsol": -2.71}, "initial-state_part_in_r²SCAN_eV": -1.39, "final-state_part_in_r²SCAN_eV": -1.28}], "in_r²SCAN": {"bader_charge_without_and_with_the_hole_e": [-1.22, -0.73], "species'_gain_of_bader_electrons_with_the_hole": 0.18, "range_of_the_like_atoms'_initial-state_shifts_from_this_one_eV": [0.0, 0.09], "correction_for_the_hole's_images_already_included_eV": 1.92}}, {"line": "F 1s", "atom": "F2", "which_is": "F in C5HF6O2, bonded to C", "atoms_like_it_with_itself": 6, "bond_lengths_ang": {"C": [1.34]}, "height_over_the_clean_face's_outermost_heavy_atom_ang": 3.8, "binding_energy_eV": {"r²SCAN": 692.93, "HSE06": 693.0, "PBEsol": 692.86}, "shifts": [{"from": "free Hhfac's F bonded to C (the mean of 6 such atoms, at 694.49 eV in r²SCAN, which lie from 694.41 to 694.63)", "eV": {"r²SCAN": -1.55, "HSE06": -1.53, "PBEsol": -1.59}, "initial-state_part_in_r²SCAN_eV": -0.75, "final-state_part_in_r²SCAN_eV": -0.8}], "in_r²SCAN": {"bader_charge_without_and_with_the_hole_e": [-0.66, 0.07], "species'_gain_of_bader_electrons_with_the_hole": 0.09, "range_of_the_like_atoms'_initial-state_shifts_from_this_one_eV": [-0.08, 0.21], "correction_for_the_hole's_images_already_included_eV": 2.16}}, {"line": "C 1s", "atom": "C3", "which_is": "C in C5HF6O2, bonded to O and 2 C", "atoms_like_it_with_itself": 2, "bond_lengths_ang": {"O": [1.24], "C": [1.4, 1.54]}, "height_over_the_clean_face's_outermost_heavy_atom_ang": 1.8, "rerun": "So r²SCAN and HSE06 were run again from r²SCAN's own ground state, which stops sooner, with less of that transfer, and those are the values here. Where a transfer is real, the first value may be the better one. PBEsol's correction for the images takes the new dipole too. At first r²SCAN gave 291.63 eV.", "doubt": "Its energy was slow to settle, probably as electrons drifted into a level that the hole pulls down. So every functional's value may include some or all of that transfer, and a measured line may be split, or lie higher. ", "binding_energy_eV": {"r²SCAN": 291.84, "HSE06": 292.16, "PBEsol": 291.67}, "shifts": [{"from": "free Hhfac's C bonded to O and 2 C (the mean of 2 such atoms, at 294.40 eV in r²SCAN, which lie from 294.33 to 294.47)", "eV": {"r²SCAN": -2.56, "HSE06": -2.45, "PBEsol": -2.65}, "initial-state_part_in_r²SCAN_eV": -1.15, "final-state_part_in_r²SCAN_eV": -1.41}], "in_r²SCAN": {"bader_charge_without_and_with_the_hole_e": [0.96, -0.23], "species'_gain_of_bader_electrons_with_the_hole": 0.39, "range_of_the_like_atoms'_initial-state_shifts_from_this_one_eV": [0.0, 0.06], "correction_for_the_hole's_images_already_included_eV": 1.91}}, {"line": "C 1s", "atom": "C4", "which_is": "C in C5HF6O2, bonded to 3 F and C", "atoms_like_it_with_itself": 2, "bond_lengths_ang": {"F": [1.34, 1.34, 1.35], "C": [1.54]}, "height_over_the_clean_face's_outermost_heavy_atom_ang": 2.5, "doubt": "Its energy was slow to settle, probably as electrons drifted into a level that the hole pulls down. So every functional's value may include some or all of that transfer, and a measured line may be split, or lie higher. ", "binding_energy_eV": {"r²SCAN": 296.9, "HSE06": 297.21, "PBEsol": 296.66}, "shifts": [{"from": "free Hhfac's C bonded to 3 F and C (the mean of 2 such atoms, at 298.93 eV in r²SCAN, which lie from 298.76 to 299.11)", "eV": {"r²SCAN": -2.03, "HSE06": -2.0, "PBEsol": -2.06}, "initial-state_part_in_r²SCAN_eV": -0.96, "final-state_part_in_r²SCAN_eV": -1.07}], "in_r²SCAN": {"bader_charge_without_and_with_the_hole_e": [1.82, 0.9], "species'_gain_of_bader_electrons_with_the_hole": 0.12, "range_of_the_like_atoms'_initial-state_shifts_from_this_one_eV": [0.0, 0.18], "correction_for_the_hole's_images_already_included_eV": 2.06}}, {"line": "C 1s", "atom": "C5", "which_is": "C in C5HF6O2, bonded to H and 2 C", "atoms_like_it_with_itself": 1, "bond_lengths_ang": {"H": [1.08], "C": [1.4, 1.4]}, "height_over_the_clean_face's_outermost_heavy_atom_ang": 2.6, "doubt": "Its energy was slow to settle, probably as electrons drifted into a level that the hole pulls down. So every functional's value may include some or all of that transfer, and a measured line may be split, or lie higher. ", "binding_energy_eV": {"r²SCAN": 289.32, "HSE06": 289.37, "PBEsol": 289.31}, "shifts": [{"from": "free Hhfac's C bonded to H and 2 C", "eV": {"r²SCAN": -2.47, "HSE06": -2.47, "PBEsol": -2.5}, "initial-state_part_in_r²SCAN_eV": -1.27, "final-state_part_in_r²SCAN_eV": -1.2}], "in_r²SCAN": {"bader_charge_without_and_with_the_hole_e": [0.04, -1.25], "species'_gain_of_bader_electrons_with_the_hole": 0.18, "correction_for_the_hole's_images_already_included_eV": 2.01}}, {"line": "Y 3d5/2", "atom": "Y6", "which_is": "surface Y bonded to 5 O, and to O of the species", "atoms_like_it_with_itself": 2, "bond_lengths_ang": {"O": [2.24, 2.26, 2.29, 2.3, 2.31], "species O": [2.39]}, "height_over_the_clean_face's_outermost_heavy_atom_ang": -1.5, "binding_energy_eV": {"r²SCAN": 160.25, "HSE06": 160.36, "PBEsol": 160.15}, "shifts": [{"from": "the substrate's own line", "eV": {"r²SCAN": 0.33, "HSE06": 0.34, "PBEsol": 0.3}, "initial-state_part_in_r²SCAN_eV": 0.32, "final-state_part_in_r²SCAN_eV": 0.01}], "in_r²SCAN": {"bader_charge_without_and_with_the_hole_e": [2.23, 2.55], "range_of_the_like_atoms'_initial-state_shifts_from_this_one_eV": [0.0, 0.28], "correction_for_the_hole's_images_already_included_eV": 1.68}}, {"line": "O 1s", "atom": "O7", "which_is": "surface O bonded to H and 3 Y", "atoms_like_it_with_itself": 1, "bond_lengths_ang": {"H": [0.96], "Y": [2.34, 2.38, 2.49]}, "height_over_the_clean_face's_outermost_heavy_atom_ang": -0.6, "binding_energy_eV": {"r²SCAN": 535.62, "HSE06": 535.59, "PBEsol": 535.64}, "shifts": [{"from": "the substrate's own line", "eV": {"r²SCAN": 2.73, "HSE06": 2.78, "PBEsol": 2.49}, "initial-state_part_in_r²SCAN_eV": 1.48, "final-state_part_in_r²SCAN_eV": 1.25}], "in_r²SCAN": {"bader_charge_without_and_with_the_hole_e": [-1.41, -0.88], "correction_for_the_hole's_images_already_included_eV": 1.75}}], "agreement_of_the_functionals": {"shifts_whose_sign_they_agree_on": 8, "shifts_whose_sign_they_disagree_on": 0, "their_mean_span": "0.13 eV, or 6% of the shifts' mean size"}, "clean_face's_top_atoms'_binding_energies_in_r²SCAN_eV": ["O bonded to H and 3 Y, 0.0 Å deep: 535.30", "O bonded to H and 3 Y, 0.1 Å deep: 535.96", "Y bonded to 6 O, 1.6 Å deep: 160.32", "O bonded to 3 Y, 0.6 Å deep: 532.53", "Y bonded to 5 O, 1.2 Å deep: 160.03", "O bonded to 4 Y, 1.8 Å deep: 532.79"], "structure": {"about": "In Å, with z along the outward normal. The atoms with lines are numbered, and the rest of the species and the slab's nearest atoms follow.", "cell_ang": [[14.966, 0.0, 0.0], [-7.483, 12.961, 0.0], [0.0, 0.0, 24.0]], "atoms": ["O1 0.00 0.00 0.00", "F2 -0.43 -1.33 3.22", "C3 0.24 -0.15 1.21", "C4 -0.60 -1.26 1.89", "C5 1.18 0.53 1.99", "Y6 -0.06 -1.19 -2.07", "O7 4.33 0.98 -1.19", "C 2.00 1.52 1.46", "O 2.00 1.99 0.30", "C 3.07 2.14 2.37", "F 2.96 3.48 2.38", "F 4.30 1.85 1.88", "F 3.04 1.72 3.64", "F -1.91 -1.06 1.66", "F -0.27 -2.46 1.38", "H 1.28 0.27 3.04", "H 4.56 0.97 -0.25", "O -1.90 -2.31 -1.46", "O -1.69 0.31 -2.47", "O -0.01 -0.99 -4.35", "O 1.94 -0.10 -2.42", "O 0.49 -3.34 -2.69", "Y 5.92 2.44 -2.11", "H 2.12 4.33 0.31", "Y 2.28 2.09 -2.05", "Y 3.85 -1.25 -1.88", "H 2.17 -2.26 0.44", "O 3.95 3.53 -2.64", "O 2.16 4.85 -0.49", "H -3.52 1.18 0.38", "O 7.46 1.18 -1.16", "O 2.37 -2.44 -0.48", "H -0.06 -5.43 0.24", "O 0.42 3.14 -2.39", "H 6.05 4.20 0.23", "O 4.17 -0.82 -4.07", "O 5.91 -2.03 -1.36", "Y 0.22 -3.17 -4.92", "O 5.69 1.95 -4.24", "Y -1.54 -4.34 -2.05"]}, "run_times": ["the ground state of a slab in VASP, in PBEsol and then r²SCAN and then HSE06, with its answer to a field (153 atoms): 8,115 s on 16 vCPUs (AMD EPYC).", "a core hole of a slab in VASP, in PBEsol and then r²SCAN and then HSE06, 7 runs (153 atoms): 3,672 to 5,150 s each on 16 vCPUs (AMD EPYC, Intel Xeon).", "a core hole of a slab in VASP, in r²SCAN and then HSE06 (153 atoms): 5,941 s on 16 vCPUs (AMD EPYC)."]}